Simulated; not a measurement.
{"formula": "FeCo2GaN", "space_group": "P4/mmm", "property": "electric field gradients and quadrupole couplings", "method": {"name": "r²SCAN", "program": "dft", "known_error": "In our tests on 74 crystals, none a known magnet or with a U, 83 quadrupole couplings lay typically 10% from the measured ones, but small ones can be far off, and in four salts with nearly degenerate d orbitals Fe's Mössbauer splittings were mostly 1.6 to 3 times too large."}, "notes": ["The gradients are for atoms at rest. Vzz is the tensor's principal value of largest size. A coupling is the size of eQVzz/h, for the isotope's tabulated quadrupole moment Q (Stone, IAEA, INDC(NDS)-0833, 2021).", "The gradients are those of the magnetic state, whose order, uneven filling of the orbitals or slight distortion can give a site a gradient or an asymmetry that the structure's symmetry forbids. Where it makes a site's atoms differ, the largest is given. An NQR line leaves out the hyperfine field of that order, which would split it.", "The remaining notes are on the crystal's structure and ground state.", "r²SCAN can give a metal moments that are too large, or that the real one lacks, and can choose the wrong order.", "r²SCAN puts the magnetic metals Cr, Fe and Co too low in energy beside many of their compounds, so this crystal's energy above the hull may be too high."], "caution": "Some of these results are doubtful; see the notes after them.", "structure": {"cell": {"a": 3.721, "c": 3.787}, "sites": [["Fe", "1a", 0, 0, 0], ["Co", "2e", 0, 0.5, 0.5], ["Ga", "1c", 0.5, 0.5, 0], ["N", "1b", 0, 0, 0.5]], "relaxed_in": "r²SCAN", "starting_structure": "a calculated one from the Alexandria database"}, "values": {"sites": {"Fe": {"Vzz_1e21_V_per_m2": -2.36, "asymmetry": 0.0}, "Co": {"Vzz_1e21_V_per_m2": -1.62, "asymmetry": 0.79, "isotope": "59Co", "quadrupole_coupling_size_MHz": 16.5, "highest_NQR_line_MHz": 3.29}, "Ga": {"Vzz_1e21_V_per_m2": 1.2, "asymmetry": 0.0, "Vzz_axis": "along c", "isotope": "69Ga", "quadrupole_coupling_size_MHz": 4.94, "highest_NQR_line_MHz": 2.47}, "N": {"Vzz_1e21_V_per_m2": 0.14, "asymmetry": 0.0, "isotope": "14N", "quadrupole_coupling_size_MHz": 0.068, "highest_NQR_line_MHz": 0.051}}}, "ground_state": {"method": "r²SCAN", "program": "dft", "energy_above_hull_meV_per_atom": 269, "magnetic_order": "antiferromagnetic"}, "notes_on_the_results": {"notes": ["By Löwdin's projections, Ga's p orbital along the axis of Vzz holds 0.85 electrons, and the two across it 0.88 each on average. These counts move charge from anions to cations, so they compare only between sites with like neighbours, and to about 0.03 electron. In our tests an imbalance of under 0.2 electron followed the gradient poorly.", "At Fe, Co and N, a coarser mesh of k-points may change the gradient by up to a quarter, or by 0.04 × 10²¹ V/m² where it is small.", "The remaining notes are on the crystal's structure and ground state.", "In its magnetic order, a distortion shifts atoms by up to 0.03 Å, which is averaged out in the structure that is given."]}, "run_times": {"this_property": ["r²SCAN single point with electric field gradients, 2 runs (10 atoms, spin-polarised): 34 s (1,728 k-points) and 54 s (3,872 k-points) on 16 vCPUs (AMD EPYC).", "r²SCAN single point (10 atoms, 800 k-points, spin-polarised): 57 s on 4 vCPUs (AMD EPYC).", "Together these used 27 vCPU-minutes."]}}